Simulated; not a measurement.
{"formula": "LiTi3S6", "space_group": "P-3m1", "property": "relaxed structure and formation energy", "method": {"name": "r²SCAN+rVV10", "program": "dft", "known_error": "On layered crystals in our tests, it missed measured formation enthalpies by 0.08 eV per atom and volumes by 1.9% on average. Its competing phases and elements may have used any of our builds. Put on one zero, their energies agreed within 0.13 meV per atom in nine of ten, but about one magnetic run in fifty ended in another state."}, "notes": ["The hull is built from a list of measured and predicted phases of these elements, in the same method. Most of those were relaxed by a learned potential and then loosely by DFT, which in a few left the potential's cell as it was.", "In our tests the cohesive energies of 22 transition metals missed by 0.4 eV per atom on average, and a compound carries its elements' errors in proportion.", "The states at the Fermi level are averaged over about 0.1 eV.", "A label such as Ti1 counts that element's sites, in the structure's order.", "The formation energy is relative to bcc Li, ω-Ti (lower in r²SCAN+rVV10 than its usual form) and orthorhombic S₈.", "This is the lowest state found from seven collinear starts."], "caution": "Some of these results are doubtful; see the notes after them.", "structure": {"cell": {"a": 3.414, "c": 17.627}, "sites": [["Li", "1a", 0, 0, 0], ["Ti", "1b", 0, 0, 0.5], ["Ti", "2c", 0, 0, 0.1774], ["S", "2d", "1/3", "2/3", 0.092], ["S", "2d", "1/3", "2/3", 0.4203], ["S", "2d", "1/3", "2/3", 0.7446]], "relaxed_in": "r²SCAN+rVV10", "before_relaxation": {"source": "a calculated one from the Materials Project", "space_group": "P-3m1", "cell": {"a": 3.439, "c": 21.336}, "sites": [["Li", "1a", 0, 0, 0], ["Ti", "1b", 0, 0, 0.5], ["Ti", "2c", 0, 0, 0.1466], ["S", "2d", "1/3", "2/3", 0.0762], ["S", "2d", "1/3", "2/3", 0.4345], ["S", "2d", "1/3", "2/3", 0.7896]]}}, "values": {"formation_energy_eV_per_atom": -1.577, "energy_above_hull_meV_per_atom": 18, "cohesive_energy_eV_per_atom": 5.06, "band_gap_eV": 0.0, "states_at_fermi_level_per_eV_per_atom": 0.36, "unenhanced_sommerfeld_coefficient_mJ_per_K2_per_mol_of_atoms": 0.86, "density_g_per_cm3": 3.2, "volume_Å3_per_atom": 17.79, "magnetic_order": "none", "dimensions_of_bonding": 2, "is_polar": false, "nearest_neighbours_Å": {"Ti–S": 2.4, "Li–S": 2.55}, "neighbours": {"Li": "6 S at 2.55 Å [LiS₆ octahedron, angles 84 to 96°]", "Ti1": "6 S at 2.42 Å [TiS₆ octahedron]", "Ti2": "6 S (3 at 2.40 and 3 at 2.48 Å) [TiS₆ octahedron]", "S1": "3 Ti at 2.48 Å and 3 Li at 2.55 Å", "S2": "3 Ti at 2.42 Å", "S3": "3 Ti at 2.40 Å"}, "shortest_distances_of_other_pairs_Å": {"Li–Ti": 3.13, "Li–Li": 3.41, "Ti–Ti": 3.41}, "lowest_mixture_of_other_formulas": [{"formula": "Li3Ti8S16", "space_group": "C2/m", "share_of_atoms": 0.675, "formation_energy_eV_per_atom": -1.601, "structure_is_by_analogy": true}, {"formula": "LiTi4S8", "space_group": "C2/m", "share_of_atoms": 0.325, "formation_energy_eV_per_atom": -1.577, "structure_is_from": "Alexandria"}], "energy_above_that_mixture_meV_per_atom": 16}, "notes_on_the_results": {"notes": ["DFT reaches this structure both by itself and after a learned potential has taken the relaxation's first steps. No distortion of lower symmetry was looked for, except any that an order of spins or orbitals brings, so the crystal may be unstable against one.", "The crystal's relaxation moved far from the starting structure.", "Through its 6 S, Li shares faces with 2 Ti, edges with 6 Li, and corners with 12 Ti. Through its 6 S, Ti1 shares edges with 6 Ti. Through its 6 S, Ti2 shares a face with 1 Li, edges with 6 Ti, and corners with 6 Li.", "The strongest bonds, judged by their lengths, form layers, and the shortest contact between those is S–S at 3.51 Å.", "The crystal lies 18 meV per atom above another structure of this formula, one built by analogy with a form of Ti₃RuS₆, in space group R-3. That structure has a formation energy of −1.594 eV per atom and 18.4 Å³ per atom, and is listed with 10 atoms in its primitive cell. On its own mesh of k-points, that structure's gap is zero in r²SCAN+rVV10."]}, "run_times": {"relaxation_and_ground_state": ["r²SCAN+rVV10 single point, 3 runs (10 atoms): from 11 s to 12 s (both of those: 98 k-points, spin-polarised) on 4 vCPUs (AMD EPYC), summing to 34 s.", "r²SCAN+rVV10 single point, 7 runs (spin-polarised, light settings): from 7 s (10 atoms, 288 k-points) to 23 s (20 atoms, 144 k-points) on 16 vCPUs (AMD EPYC), summing to 91 s.", "r²SCAN+rVV10 relaxation, 7 runs (10 atoms): from 8 s (576 k-points, 3 steps) to 15 s (576 k-points, spin-polarised, 3 steps) on 16 vCPUs (AMD EPYC), summing to 74 s.", "r²SCAN+rVV10 single point with band energies (10 atoms, 288 k-points, bands at 168 k-points): 8 s on 16 vCPUs (AMD EPYC).", "Together these used 48 vCPU-minutes."]}}